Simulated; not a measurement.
{"formula": "PuF4", "space_group": "Fmmm", "property": "magnetic ground state among collinear orders", "method": {"name": "r²SCAN+rVV10", "program": "dft", "known_error": "On compounds of Ce, Yb and the actinides in our tests, it told rightly whether a magnet has a net moment or is an antiferromagnet in 29 of 41, and gave moments to 30 of 43 that have no magnetic order."}, "notes": ["The moments are spins alone, and a site's is that within a sphere whose radius is about 0.4 of its atom's shortest bond.", "The values with spin–orbit coupling rest on a further run, with no atom moved and the spins started along c. All the others leave it out. A small change in an actinide's spin doesn't show that the coupling matters little.", "A partly filled 5f shell has several states in r²SCAN, and a calculation can end in one that is up to 0.1 eV per atom above the lowest, with another gap and another ranking of the magnetic orders. An order of the 5f electrons can distort a crystal far more here than it really does: in our tests it strained a cubic one by 3.5%.", "The moments on plutonium are the spins alone, without the orbital moment, which opposes the spin and is usually as large or larger. The real moments on plutonium, and their order, may be quite different, or they may vanish.", "r²SCAN puts the filled 5f levels of plutonium too high and the empty ones too low, so the real gap may be much wider than r²SCAN's, as it was by 1.5 to 2 eV in our tests of three dioxides."], "caution": "Some of these results are doubtful; see the notes after them.", "structure": {"cell": {"a": 4.742, "b": 6.972, "c": 7.576}, "sites": [["Pu", "4a", 0, 0, 0], ["F", "8d", 0.25, 0, 0.25], ["F", "8h", 0, 0.3114, 0]], "relaxed_in": "r²SCAN+rVV10", "starting_structure": "a calculated one from the Open Quantum Materials Database"}, "values": {"magnetic_order": "antiferromagnetic", "kind_of_order_is_decided_in_this_method": true, "net_moment_μB_per_formula_unit": 0.0, "site_moments_μB": {"Pu": [3.52, -3.52]}, "with_spin_orbit": {"sizes_of_spin_moments_μB": {"Pu": 3.36}}, "without_it_on_the_same_k_points": {"sizes_of_spin_moments_μB": {"Pu": 3.52}}, "list_of_orders": [{"order": "the ground state's order (spins opposed in all of the Pu–Pu pairs at 4.22 Å and all at 4.47 Å)", "energy_meV_per_magnetic_atom": -10.3}, {"order": "spins opposed in none of the Pu–Pu pairs at 4.22 Å and all at 4.47 Å", "energy_meV_per_magnetic_atom": -9.4}, {"order": "spins opposed in half of the Pu–Pu pairs at 4.22 Å and half at 4.47 Å", "energy_meV_per_magnetic_atom": -4.8}, {"order": "spins opposed in all of the Pu–Pu pairs at 4.22 Å and none at 4.47 Å", "energy_meV_per_magnetic_atom": -0.2}, {"order": "parallel spins", "energy_meV_per_magnetic_atom": 0}]}, "ground_state": {"method": "r²SCAN+rVV10", "program": "dft", "energy_above_hull_meV_per_atom": 73}, "notes_on_the_results": {"notes": ["By their coarse meshes of k-points, the list's energies can be several meV off.", "The crystal's relaxation began in space group I4/mmm with 5 atoms in the primitive cell, and didn't keep that symmetry.", "The crystal lies 73 meV per atom above another structure of this formula, one from the Materials Project in space group C2/c.", "Spins are opposed in all of the Pu–Pu pairs at 4.22 Å and in all at 4.47 Å. The spins form alternating (011) layers, 2.6 Å apart. In the usual tetragonal axes of the undistorted crystal, they are (112) layers. The pairs that F bridges at over 140° are Pu–F–Pu at 4.47 Å (180°), all opposed.", "This is the lowest state found from 13 collinear starts. The list's distances and energies, per Pu, are from rougher runs with fewer k-points, on one structure close to the final one. With the two compared states relaxed and with the full k-points, this state lies 10.3 meV per Pu below parallel spins.", "The states in the list of orders may have different fillings of the f orbitals, and much of their differences in energy may not be a coupling of the spins.", "Parallel spins gain 487 meV per Pu by a distortion that changes the crystal's symmetry, to which an opposed order led, and the comparison allows for that. Much of that gain may come from another filling of the f orbitals, and not from the atoms' moves."]}}